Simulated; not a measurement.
{"formula": "Y3MgRhIr2In2", "space_group": "Amm2", "property": "orbital make-up of the electronic states", "method": {"name": "r²SCAN, with Löwdin's projections of the states", "program": "our DFT code", "known_error": "In our tests on 61 crystals, our DFT code and VASP agreed within 0.05 eV on a centre and 1 point on a share nine times in ten, but another choice of orbitals often changes a share by 10 to 60% of itself, and typically moves a centre by 0.1 eV, or by 0.3 for an early metal's d and 0.7 for a metal's p."}, "notes": ["Our DFT code projects the states on free atoms' orbitals, made orthogonal by Löwdin's method, and our own script averages over energy, so counts and shares are approximate.", "A shell's centre is the mean energy of the middle 80% of its filled states, over all its element's atoms, and its marks are the means around their 10% and 90% points. Its count includes its share of the bonds, so a formally empty shell has one too.", "Energies are from the Fermi level, and states are counted down to −12 eV, or −17 for Y 4d, In 5s and In 5p. A shell may have gaps between its marks, so its centre is a mean and needn't be a level. Weight in a distant band can pull a mark far out, and the centre too.", "Densities of states are of both spins, and are converged to about 5%, except beside narrow peaks and in dips. Those at the Fermi level are averaged over about 0.1 eV, so beside a steep edge they take in its tail.", "The rest of the states lies in shells that aren't named, such as most elements' outer s, or in no orbital, as between the atoms. Most metals' empty p shells aren't projected on, so their neighbours' counts and shares take in part of that weight.", "The d shell of Y is wide enough to take in part of the neighbours' states, so its weight in the filled states and at the Fermi level can be too high.", "These states are calculated without spin–orbit coupling, which would split In 5p and Ir 5d."], "structure": {"cell": {"a": 3.959, "b": 12.911, "c": 7.379}, "sites": [["Y", "2a", 0, 0, 0], ["Y", "4d", 0, 0.2084, 0.3911], ["Mg", "2b", 0.5, 0, 0.3488], ["Rh", "2a", 0, 0, 0.5992], ["Ir", "4e", 0.5, 0.1628, 0.0988], ["In", "4e", 0.5, 0.1276, 0.7166]], "relaxed_in": "r²SCAN", "starting_structure": "a calculated one from the Open Quantum Materials Database"}, "values": {"filled_shells": {"Y 4d": {"electrons_per_atom": 2.0, "centre_eV": -2.51, "lower_mark_eV": -5.0, "upper_mark_eV": -0.4}, "Rh 4d": {"electrons_per_atom": 8.6, "centre_eV": -2.31, "lower_mark_eV": -3.6, "upper_mark_eV": -1.3}, "Ir 5d": {"electrons_per_atom": 8.2, "centre_eV": -2.35, "lower_mark_eV": -3.4, "upper_mark_eV": -1.3}, "In 5s": {"electrons_per_atom": 1.2, "centre_eV": -6.19, "lower_mark_eV": -7.8, "upper_mark_eV": -2.1}, "In 5p": {"electrons_per_atom": 2.2, "centre_eV": -2.9, "lower_mark_eV": -5.4, "upper_mark_eV": -0.4}}, "states_at_the_fermi_level_per_eV_per_atom": 0.62, "mean_states_per_eV_per_atom_in_ranges_from_the_fermi_level": {"−1.5 to 0 eV": 0.53, "−0.3 to 0 eV": 0.52, "0 to 0.3 eV": 0.62, "0 to 1.5 eV": 0.58}, "shares_at_the_fermi_level_percent": {"Y 4d": 37, "In 5p": 23, "Ir 5d": 14, "Rh 4d": 9, "In 5s": 2, "the rest": 17}, "states_at_the_fermi_level_per_eV_per_atom_of_its_element": {"Y 4d": 0.68, "Rh 4d": 0.48, "Ir 5d": 0.38, "In 5s": 0.042, "In 5p": 0.62}}, "ground_state": {"method": "r²SCAN", "program": "our DFT code", "energy_above_hull_meV_per_atom": 13, "magnetic_order": "none"}, "notes_on_the_results": {"notes": ["Within 1.5 eV of the Fermi level the density of states, per eV and atom and averaged over about 0.1 eV, is highest (0.94) at −1.30 eV. Within 1.5 eV of the Fermi level it is lowest (0.30) at −1.00 eV."]}, "run_times": {"this_property": ["Our DFT code, r²SCAN single point with density of states (9 atoms, 324 k-points, 1,700-point k-mesh for the density of states): 48 s on 16 vCPUs (AMD EPYC)."]}}